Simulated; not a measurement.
{"material": "amorphous C₄₀H₃₈Si₂₂ at 1.772 g/cm³", "family": "covalent amorphous films", "design": {"base": "C", "second": "Si", "second_percent": 22, "third": "H", "third_percent": 38, "fourth": null, "fourth_percent": 0, "packing": 77}, "nominal_atomic_percent": {"C": 40.0, "H": 38.0, "Si": 22.0}, "method": "One cell of this glass, which learned potentials quenched from the melt and DFT then relaxed. One cell's values scatter about the glass's. Springs hindered gas molecules from forming while it was hot, and where there is Si they also hinder any O from bonding to C or H. The density is an input. So fast a quench leaves far more dangling bonds than a real film has, and the composition may really crystallise or unmix. VASP then calculated the cells in r²SCAN+rVV10 at one k-point, without spin. A cell counts as relaxed if no force is over 0.15 eV/Å. A learned potential proposes how the ions follow a strain or a field, and directions in which it slides are pinned. That can leave one cell's modulus a fifth too high. The moduli are Voigt's averages, an upper bound. Neighbours are counted within 0.4 Å of the sum of their covalent radii but not across four-membered rings, and their means are over the atoms other than hydrogen. The mean bond length averages each kind of bond's median, and leaves out bonds to hydrogen. The formation energy is from the elements' crystals and molecules, whose runs had their own cutoff and k-meshes, with no correction. The electrons' responses are plain r²SCAN's. The spectrum is of independent electrons on a finer mesh, with the empty bands raised by HSE06's shift. The index is at 633 nm, from ε∞ in a finite field, with that spectrum's dispersion. A defect's absorption can pull a cell's index below √ε∞.", "check_against_measurements": {"summary": "Against measurements on deposited films, at their measured densities, this method's mean error, and its root-mean-square error in a change, were: Young's modulus 15% high and 31% (9 cases, and 4 with no value); index 31% high and 76% (10 cases, and 7 with no value); dielectric constant κ 4% low and 23% (13 cases, and 1 with no value). Over amorphous materials of all sorts, they were 1% high and 2% for 50 bond lengths, and 1% high and 13% for 53 coordination numbers. The index did no better than predicting no change. No formation energy or thermal conductivity was compared.", "properties": {"Young's modulus": {"bar": "missed, with an error in a change of 31%, against a bar of 22% and 143% for predicting no change", "least_change_taken_as_resolved": "37%"}, "dielectric constant κ": {"bar": "missed, with an error in a change of 23%, against a bar of 15% and 40% for predicting no change", "least_change_taken_as_resolved": "27%"}, "mean bond length": {"bar": "missed, with an error in a change of 2.7% among films, against a bar of 2% and 22% for predicting no change", "least_change_taken_as_resolved": "4%"}, "mean coordination number": {"bar": "missed, with an error in a change of 13% (15% among films), against a bar of 10% and 69% for predicting no change", "least_change_taken_as_resolved": "17%"}}, "failed": {"refractive index": "an error in a change of 76%, against a bar of 3.5% and 18% for predicting no change"}}, "atoms_in_the_cell": {"C": 55, "H": 52, "Si": 30}, "density_g_per_cm3": 1.772, "youngs_modulus_gpa": 84.279, "mean_coordination": 3.859, "mean_bond_length_angstrom": 1.844, "formation_energy_ev_per_atom": 0.011, "pressure_gpa": -2.828, "bulk_modulus_gpa": 44.363, "shear_modulus_gpa": 35.61, "failures": [], "structure_from_the_learned_potential": {"cubic_cell_side_angstrom": 11.339, "positions_angstrom": {"C": [[4.874, 6.494, 0.222], [2.185, 2.21, 3.119], [6.147, 1.048, 1.929], [8.246, 7.151, 1.134], [3.966, 9.664, 7.199], [4.345, 10.863, 9.884], [10.591, 10.963, 10.62], [3.759, 3.476, 0.519], [10.857, 4.82, 0.676], [0.567, 3.698, 0.878], [9.522, 4.462, 0.134], [6.207, 2.37, 10.316], [9.025, 9.842, 1.533], [2.434, 7.115, 8.418], [4.954, 6.917, 3.038], [8.08, 4.284, 4.927], [10.023, 4.028, 6.828], [6.771, 4.179, 1.366], [9.482, 1.852, 1.827], [11.127, 7.925, 0.023], [4.833, 1.401, 2.602], [10.761, 5.917, 9.055], [4.363, 2.896, 7.264], [2.024, 11.241, 2.41], [0.557, 6.438, 6.188], [10.613, 2.922, 9.936], [4.691, 4.98, 9.22], [2.307, 0.454, 1.023], [7.212, 8.141, 1.137], [7.14, 10.673, 10.772], [0.1, 8.889, 8.347], [2.458, 7.215, 1.639], [6.807, 8.752, 6.029], [7.573, 9.456, 1.877], [3.392, 2.751, 8.513], [5.976, 8.04, 9.075], [4.695, 9.656, 1.295], [8.883, 8.415, 9.559], [4.174, 5.598, 2.726], [7.477, 5.561, 10.052], [9.35, 3.545, 10.458], [2.384, 3.816, 8.222], [2.001, 5.662, 10.666], [1.993, 0.76, 3.444], [8.256, 6.536, 7.339], [2.699, 5.796, 2.218], [7.196, 3.73, 7.766], [11.144, 3.876, 4.207], [3.072, 7.921, 9.501], [1.239, 3.594, 7.434], [10.804, 1.45, 1.987], [5.423, 6.03, 6.595], [0.437, 2.644, 10.991], [8.582, 1.496, 0.815], [10.6, 7.8, 3.084]], "H": [[9.491, 10.372, 2.371], [6.387, 0.405, 8.313], [8.236, 5.084, 4.2], [9.421, 1.764, 5.074], [0.699, 8.372, 0.425], [5.781, 5.891, 5.57], [10.785, 4.824, 3.776], [7.293, 9.631, 6.458], [11.33, 8.578, 3.319], [2.934, 1.758, 8.488], [4.493, 0.606, 3.27], [8.943, 7.143, 6.737], [11.07, 6.894, 5.631], [1.802, 10.186, 2.546], [4.648, 10.44, 6.851], [2.019, 5.65, 3.066], [3.761, 2.914, 6.351], [4.424, 7.531, 3.775], [5.907, 6.648, 3.51], [5.896, 9.088, 5.542], [2.344, 9.505, 11.136], [8.714, 8.876, 8.568], [5.014, 2.249, 3.277], [4.319, 9.823, 2.315], [2.892, 7.986, 2.275], [10.615, 0.162, 9.664], [1.043, 9.438, 8.306], [9.816, 7.843, 3.843], [1.392, 7.391, 1.665], [3.625, 0.045, 9.237], [1.072, 2.534, 7.188], [10.73, 5.379, 1.608], [1.77, 0.437, 4.456], [7.029, 4.19, 2.433], [7.464, 8.36, 5.248], [11.11, 6.841, 3.172], [1.371, 2.677, 10.416], [9.139, 2.645, 2.512], [10.389, 1.983, 9.429], [1.472, 6.784, 5.696], [6.915, 1.014, 2.715], [7.18, 2.716, 7.353], [7.449, 9.281, 2.956], [4.385, 6.361, 6.51], [2.83, 7.4, 7.44], [2.594, 2.784, 3.952], [2.961, 10.095, 7.213], [10.769, 9.323, 7.598], [5.014, 2.019, 7.189], [7.142, 3.775, 4.699], [3.965, 8.87, 6.451], [4.152, 4.955, 3.611]], "Si": [[8.881, 6.543, 9.098], [7.989, 5.421, 0.495], [7.236, 8.865, 10.289], [2.233, 4.552, 0.75], [6.049, 0.47, 9.766], [7.578, 3.687, 9.595], [0.391, 0.852, 0.44], [6.57, 7.393, 7.306], [9.626, 3.227, 5.139], [2.871, 5.405, 9.046], [9.827, 8.118, 1.397], [5.749, 6.319, 9.957], [4.37, 9.115, 8.956], [3.34, 1.977, 1.63], [3.405, 10.472, 0.143], [0.296, 4.572, 6.011], [4.989, 4.837, 1.218], [8.884, 11.148, 0.135], [3.097, 7.062, 11.168], [0.473, 2.841, 2.665], [0.538, 7.084, 7.997], [6.916, 2.323, 0.756], [10.583, 9.104, 10.028], [5.376, 7.827, 1.398], [4.508, 3.282, 10.097], [6.299, 10.648, 1.177], [10.901, 4.111, 8.457], [8.325, 4.778, 6.736], [5.435, 4.435, 7.607], [0.188, 6.149, 10.755]]}}, "structure_relaxed_by_dft": {"cubic_cell_side_angstrom": 11.339, "positions_angstrom": {"C": [[4.909, 6.537, 0.274], [2.176, 2.238, 3.125], [6.141, 1.06, 1.919], [8.206, 7.188, 1.191], [3.94, 9.733, 7.204], [4.347, 10.858, 9.92], [10.628, 10.956, 10.603], [3.772, 3.482, 0.528], [10.858, 4.827, 0.685], [0.554, 3.678, 0.867], [9.526, 4.515, 0.109], [6.226, 2.377, 10.31], [9.069, 9.839, 1.53], [2.424, 7.093, 8.403], [4.834, 6.886, 3.141], [8.059, 4.227, 4.9], [9.998, 4.024, 6.813], [6.773, 4.184, 1.358], [9.491, 1.84, 1.779], [11.128, 7.926, 11.315], [4.849, 1.425, 2.627], [10.762, 5.928, 9.027], [4.366, 2.879, 7.279], [2.045, 11.248, 2.432], [0.594, 6.406, 6.166], [10.588, 2.911, 9.936], [4.714, 4.995, 9.254], [2.318, 0.464, 1.035], [7.231, 8.084, 1.57], [7.162, 10.631, 10.758], [0.141, 8.907, 8.291], [2.418, 7.189, 1.638], [6.752, 8.706, 5.938], [7.634, 9.493, 2.005], [3.408, 2.745, 8.522], [5.976, 8.082, 8.992], [4.731, 9.66, 1.349], [8.944, 8.443, 9.431], [4.12, 5.561, 2.758], [7.482, 5.608, 10.04], [9.353, 3.61, 10.428], [2.374, 3.817, 8.261], [2.009, 5.651, 10.666], [1.996, 0.779, 3.458], [8.239, 6.535, 7.296], [2.656, 5.762, 2.218], [7.194, 3.753, 7.758], [11.117, 3.826, 4.206], [3.057, 7.93, 9.52], [1.21, 3.595, 7.473], [10.798, 1.389, 2.007], [5.395, 6.005, 6.582], [0.419, 2.637, 10.978], [8.58, 1.459, 0.782], [10.602, 7.765, 3.057]], "H": [[9.628, 10.389, 2.304], [6.394, 0.391, 8.321], [8.24, 4.995, 4.137], [9.418, 1.695, 5.117], [0.699, 8.378, 0.388], [5.765, 5.835, 5.562], [10.746, 4.783, 3.789], [7.301, 9.575, 6.322], [11.337, 8.535, 3.321], [2.937, 1.754, 8.529], [4.522, 0.658, 3.337], [8.932, 7.145, 6.695], [11.158, 6.889, 5.554], [1.842, 10.186, 2.575], [4.664, 10.486, 6.877], [1.957, 5.618, 3.057], [3.765, 2.896, 6.361], [4.243, 7.486, 3.848], [5.775, 6.645, 3.656], [5.822, 9.065, 5.498], [2.374, 9.475, 11.233], [8.881, 8.8, 8.38], [5.045, 2.318, 3.249], [4.37, 9.891, 2.37], [2.839, 7.97, 2.277], [10.643, 0.188, 9.659], [1.103, 9.43, 8.24], [9.794, 7.816, 3.798], [1.348, 7.36, 1.648], [3.61, 0.046, 9.29], [1.046, 2.527, 7.228], [10.738, 5.376, 1.629], [1.77, 0.458, 4.473], [7.02, 4.191, 2.433], [7.353, 8.265, 5.133], [11.095, 6.795, 3.156], [1.355, 2.677, 10.392], [9.142, 2.651, 2.451], [10.323, 1.971, 9.438], [1.553, 6.7, 5.713], [6.946, 1.027, 2.676], [7.181, 2.731, 7.352], [7.521, 9.554, 3.102], [4.356, 6.342, 6.488], [2.847, 7.351, 7.423], [2.579, 2.826, 3.956], [2.957, 10.219, 7.24], [10.812, 9.359, 7.546], [5.03, 2.007, 7.213], [7.109, 3.728, 4.689], [3.887, 8.955, 6.437], [4.092, 4.881, 3.621]], "Si": [[8.899, 6.533, 9.051], [7.959, 5.434, 0.497], [7.286, 9.023, 9.891], [2.223, 4.528, 0.74], [6.036, 0.484, 9.776], [7.587, 3.712, 9.585], [0.39, 0.847, 0.45], [6.545, 7.371, 7.246], [9.609, 3.169, 5.154], [2.88, 5.398, 9.05], [9.855, 8.135, 1.367], [5.755, 6.356, 9.98], [4.327, 9.12, 8.946], [3.346, 1.988, 1.657], [3.421, 10.474, 0.202], [0.28, 4.547, 6.009], [4.985, 4.841, 1.239], [8.919, 11.134, 0.129], [3.097, 7.072, 11.171], [0.441, 2.808, 2.654], [0.555, 7.085, 7.964], [6.934, 2.314, 0.748], [10.64, 9.132, 9.977], [5.353, 7.821, 1.545], [4.518, 3.284, 10.116], [6.343, 10.636, 1.2], [10.886, 4.104, 8.447], [8.317, 4.774, 6.697], [5.42, 4.433, 7.62], [0.199, 6.143, 10.737]]}}, "run_times": ["melt and quenches on learned NEPs in LAMMPS, and an anneal on PET-MAD-S 1.6, 6 runs (136 to 137 atoms): 3,823 to 8,190 s each on 4 vCPUs (AMD EPYC, Intel Xeon).", "r²SCAN+rVV10 relaxation in VASP, 5 runs (136 to 137 atoms): 522 to 970 s each on 16 vCPUs (AMD EPYC, Intel Xeon).", "r²SCAN response to a field in VASP, 3 runs (136 to 137 atoms): 907 to 3,035 s each on 16 vCPUs (AMD EPYC, Intel Xeon).", "r²SCAN response to a field in VASP (again, by damped steps, as the Born charges had missed their sum rule) (136 atoms): 4,760 s on 16 vCPUs (AMD EPYC).", "r²SCAN+rVV10 force constants in VASP, 2 runs (136 to 137 atoms): 509 to 549 s each on 16 vCPUs (Intel Xeon).", "r²SCAN+rVV10 elastic constants in VASP, 5 runs (136 to 137 atoms): 854 to 1,766 s each on 16 vCPUs (AMD EPYC, Intel Xeon).", "HSE06 levels in VASP, 3 runs (136 to 137 atoms): 99 to 126 s each on 16 vCPUs (AMD EPYC, Intel Xeon).", "r²SCAN optical spectrum in VASP, 3 runs (136 to 137 atoms): 371 to 859 s each on 16 vCPUs (AMD EPYC, Intel Xeon).", "r²SCAN+rVV10 force constants in VASP, with no result: 451 s on 16 vCPUs (AMD EPYC)."]}